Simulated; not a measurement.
{"formula": "K3YNp2Te6", "space_group": "C2/m", "property": "orbital make-up of the electronic states", "method": {"name": "r²SCAN+rVV10, with Löwdin's projections of the states", "program": "our DFT code", "known_error": "In our tests on 61 crystals, our DFT code and VASP agreed within 0.05 eV on a centre and 1 point on a share nine times in ten, but another choice of orbitals often changes a share by 10 to 60% of itself, and typically moves a centre by 0.1 eV, or by 0.3 for an early metal's d and 0.7 for a metal's p."}, "notes": ["Our DFT code projects the states on free atoms' orbitals, made orthogonal by Löwdin's method, and our own script averages over energy, so counts and shares are approximate.", "A shell's centre is the mean energy of the middle 80% of its filled states, over all its element's atoms, and its marks are the means around their 10% and 90% points. Its count includes its share of the bonds, so a formally empty shell has one too.", "Energies are from the valence-band top, and states are counted down to −12 eV, or −17 for K 3p, Y 4d, Np 6d, Te 5s and Te 5p. A shell may have gaps between its marks, so its centre is a mean and needn't be a level. Weight in a distant band can pull a mark far out, and the centre too.", "In reality the 5f states of Np are much changed by spin–orbit coupling and by correlation, which are left out, so their figures are only a rough guide.", "The shares of the highest filled and the lowest empty state are means over any states that are degenerate with them. Those within 0.3 eV can differ, since a flatter band nearby can outweigh that state.", "The rest of the states lies in shells that aren't named, such as most elements' outer s, or in no orbital, as between the atoms. Most metals' empty p shells aren't projected on, so their neighbours' counts and shares take in part of that weight.", "The d shells of Y and Np are wide enough to take in part of the neighbours' states, so their weight in the filled states can be too high.", "These states are calculated without spin–orbit coupling, which would split Te 5p.", "The remaining notes are on the crystal's structure and ground state.", "A partly filled 5f shell has several states in r²SCAN, and a calculation can end in one that is up to 0.1 eV per atom above the lowest, with another gap and another ranking of the magnetic orders.", "The ground state's moments on neptunium are the spins alone, without the orbital moments that spin–orbit coupling brings. The real moments on neptunium, and their order, may be quite different, or they may vanish.", "With moments on an open 5f shell, the gap in r²SCAN+rVV10 was typically one to two thirds of HSE06's in our tests, both without spin–orbit coupling, which may narrow them.", "With spin–orbit coupling a gap in r²SCAN+rVV10 is usually too narrow, so it needn't be nearer the real one than the gap without.", "r²SCAN+rVV10 can choose the wrong magnetic order, or give one to a crystal that really has none."], "caution": "The crystal's structure or ground state is in some doubt; see the notes after the results.", "values": {"filled_shells": {"K 3p": {"electrons_per_atom": 6.0, "centre_eV": -14.18, "lower_mark_eV": -14.2, "upper_mark_eV": -14.1}, "Y 4d": {"electrons_per_atom": 1.8, "centre_eV": null, "lower_mark_eV": null, "upper_mark_eV": -1.5}, "Np 6d": {"electrons_per_atom": 1.9, "centre_eV": null, "lower_mark_eV": null, "upper_mark_eV": -1.6}, "Np 5f": {"electrons_per_atom": 4.2, "centre_eV": -0.53, "lower_mark_eV": -1.5, "upper_mark_eV": -0.2}, "Te 5s": {"electrons_per_atom": 1.7, "centre_eV": -10.5, "lower_mark_eV": -10.8, "upper_mark_eV": -10.1}, "Te 5p": {"electrons_per_atom": 4.8, "centre_eV": -2.1, "lower_mark_eV": -3.2, "upper_mark_eV": -1.2}}, "shares_within_0.3_eV_of_the_valence_band_top_percent": {"Np 5f": 74, "Te 5p": 21, "Np 6d": 2, "Y 4d": 2, "the rest": 1}, "shares_within_0.3_eV_of_the_conduction_band_bottom_percent": {"Np 5f": 33, "Np 6d": 32, "Y 4d": 20, "Te 5p": 5, "the rest": 10}, "shares_of_the_highest_filled_state_percent": {"Np 5f": 56, "Te 5p": 39, "Y 4d": 2, "Np 6d": 1, "the rest": 1}, "shares_of_the_lowest_empty_state_percent": {"Np 6d": 52, "Y 4d": 26, "Te 5p": 7, "the rest": 15}}, "structure": {"cell": {"a": 7.867, "b": 13.653, "c": 8.512, "beta": 108.05}, "sites": [["K", "2a", 0, 0, 0], ["K", "4g", 0, 0.3314, 0], ["Y", "2d", 0, 0.5, 0.5], ["Np", "4h", 0, 0.1662, 0.5], ["Te", "4i", 0.2445, 0, 0.7157], ["Te", "8j", 0.235, 0.3364, 0.7149]], "relaxed_in": "r²SCAN+rVV10", "starting_structure": "a calculated one from the Alexandria database"}, "ground_state": {"method": "r²SCAN+rVV10", "program": "our DFT code", "energy_above_hull_meV_per_atom": 0, "magnetic_order": "antiferromagnetic"}, "notes_on_the_results": {"notes": ["Part of Y 4d lies far down, among the s bands, which pull its lower mark down to −8.7 eV, and can pull its centre too, which comes out at −2.71 eV, so neither is given as a value.", "Part of Np 6d lies far down, among the s bands, which pull its lower mark down to −10.5 eV, and can pull its centre too, which comes out at −3.20 eV, so neither is given as a value.", "The highest energy at which K 3p holds most of the states is −14.12 eV, and the next band begins 2.90 eV above that.", "The remaining notes are on the crystal's structure and ground state.", "In its magnetic order, a distortion strains the crystal by up to 0.2%, which is averaged out in the structure that is given.", "The ground state's band edges weren't searched for again with spin–orbit coupling, so its gap with that may be too wide."]}, "run_times": {"this_property": ["Our DFT code, r²SCAN+rVV10 single point with density of states (24 atoms, 36 k-points, 245-point k-mesh for the density of states, spin-polarised): 6.2 min on 16 vCPUs (Intel Xeon)."]}}